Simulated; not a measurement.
{"formula": "Pr2Ta3O8Se2", "space_group": "Pnnm", "property": "orbital make-up of the electronic states", "method": {"name": "r²SCAN, with Löwdin's projections of the states", "program": "our DFT code", "known_error": "In our tests on 61 crystals, our DFT code and VASP agreed within 0.05 eV on a centre and 1 point on a share nine times in ten, but another choice of orbitals often changes a share by 10 to 60% of itself, and typically moves a centre by 0.1 eV, or by 0.3 for an early metal's d and 0.7 for a metal's p."}, "notes": ["Our DFT code projects the states on free atoms' orbitals, made orthogonal by Löwdin's method, and our own script averages over energy, so counts and shares are approximate.", "A shell's centre is the mean energy of the middle 80% of its filled states, over all its element's atoms, and its marks are the means around their 10% and 90% points. Its count includes its share of the bonds, so a formally empty shell has one too.", "What a shell has below the lowest energy that is counted, as in the 2s bands of N, O and F, is left out, so its count can be short.", "Energies are from the valence-band top, and states are counted down to −12 eV. A shell may have gaps between its marks, so its centre is a mean and needn't be a level. Weight in a distant band can pull a mark far out, and the centre too.", "The shares of the highest filled and the lowest empty state are means over any states that are degenerate with them. Those within 0.3 eV can differ, since a flatter band nearby can outweigh that state.", "The rest of the states lies in shells that aren't named, such as most elements' outer s, or in no orbital, as between the atoms. Most metals' empty p shells aren't projected on, so their neighbours' counts and shares take in part of that weight.", "The d shell of Pr is wide enough to take in part of the neighbours' states, so its weight in the filled states can be too high.", "These states are calculated without spin–orbit coupling, which would split Se 4p and Ta 5d.", "The remaining notes are on the crystal's structure and ground state.", "Pr is calculated as trivalent, with its 4f electrons held in the core, so their moment and levels are left out. Its PAW file is pslibrary's, regenerated with an added f projector that was set by agreement with VASP.", "Pr's filled 4f level can really lie above the anions' bands, and narrow the gap greatly.", "The gap in r²SCAN is typically 20 to 30% too narrow, by our tests.", "The ground state's values with spin–orbit coupling are our DFT code's without it, plus the changes that VASP finds in r²SCAN, since our DFT code can't add it with our PAW files that hold 4f electrons in the core."], "structure": {"cell": {"a": 9.93, "b": 11.933, "c": 7.636}, "sites": [["Pr", "4g", 0.2087, 0.3426, 0], ["Pr", "4g", 0.2735, 0.8506, 0], ["Ta", "4e", 0, 0, 0.2861], ["Ta", "8h", 0.136, 0.5833, 0.2497], ["O", "4g", 0.1345, 0.5517, 0], ["O", "4g", 0.3502, 0.0496, 0], ["O", "8h", 0.0559, 0.3977, 0.2546], ["O", "8h", 0.1971, 0.9761, 0.265], ["O", "8h", 0.2124, 0.7233, 0.248], ["Se", "4g", 0.0232, 0.1386, 0], ["Se", "4g", 0.481, 0.6636, 0]], "relaxed_in": "r²SCAN", "starting_structure": "a calculated one from the Materials Project"}, "values": {"filled_shells": {"Pr 5d": {"electrons_per_atom": 1.2, "centre_eV": -4.9, "lower_mark_eV": -7.0, "upper_mark_eV": -2.1}, "Ta 5d": {"electrons_per_atom": 2.6, "centre_eV": -5.46, "lower_mark_eV": -7.6, "upper_mark_eV": -1.2}, "O 2p": {"electrons_per_atom": 4.9, "centre_eV": -5.15, "lower_mark_eV": -7.2, "upper_mark_eV": -3.5}, "Se 4p": {"electrons_per_atom": 4.6, "centre_eV": -2.82, "lower_mark_eV": -5.0, "upper_mark_eV": -1.5}}, "shares_within_0.3_eV_of_the_valence_band_top_percent": {"Ta 5d": 78, "Se 4p": 13, "Pr 5d": 3, "O 2p": 1, "the rest": 4}, "shares_within_0.3_eV_of_the_conduction_band_bottom_percent": {"Ta 5d": 76, "O 2p": 10, "Pr 5d": 8, "Se 4p": 2, "the rest": 3}, "shares_of_the_highest_filled_state_percent": {"Ta 5d": 80, "Se 4p": 10, "Pr 5d": 3, "O 2p": 1, "the rest": 6}, "shares_of_the_lowest_empty_state_percent": {"Ta 5d": 87, "Pr 5d": 7, "O 2p": 5}}, "ground_state": {"method": "r²SCAN", "program": "our DFT code", "energy_above_hull_meV_per_atom": 0, "magnetic_order_without_4f_moments": "none"}, "run_times": {"this_property": ["Our DFT code, r²SCAN single point with density of states (60 atoms, 36 k-points, 240-point k-mesh for the density of states): 6.0 min on 16 vCPUs (Intel Xeon)."]}}